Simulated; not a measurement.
{"material": "amorphous Ge₅₀Se₂₇Te₂₃", "family": "selector and phase-change alloys", "design": {"base": "Ge", "second": "Te", "second_percent": 23, "third": "Se", "third_percent": 27, "fourth": null, "fourth_percent": 0}, "nominal_atomic_percent": {"Ge": 50.0, "Se": 27.0, "Te": 23.0}, "method": "One cell of this glass, which learned potentials quenched from the melt and DFT then relaxed. One cell's values scatter about the glass's. The melts were cooled under a load, which was chosen to bring six trial glasses near their measured densities. So fast a quench leaves more disorder than a real glass has, and the composition may really crystallise or unmix. VASP then calculated the cells in r²SCAN+rVV10 at one k-point, without spin. A cell counts as relaxed if no force is over 0.15 eV/Å. A learned potential proposes how the ions follow a strain or a field, and directions in which it slides are pinned. That can leave one cell's modulus a fifth too high. The moduli are Voigt's averages, an upper bound. Neighbours are counted within 0.4 Å of the sum of their covalent radii but not across four-membered rings, and their means are over the atoms. The mean bond length averages each kind of bond's median. The formation energy is from the elements' crystals and molecules, whose runs had their own cutoff and k-meshes, with no correction. The electrons' responses are plain r²SCAN's. The spectrum is of independent electrons on a finer mesh, with the empty bands raised by HSE06's shift. Tauc's line is fitted where α is 100,000 to 400,000 per cm. The index is at 1550 nm, from that spectrum alone. The index leaves out the defects' absorption, below the Tauc gap or under 0.25 eV in r²SCAN. A nearly gapless cell's index can be a fifth from the others'.", "check_against_measurements": {"summary": "Against measurements on chalcogenide films and glasses, this method's mean error, and its root-mean-square error in a change, were: density 3% low and 4% (32 cases, and 1 with no value); Young's modulus 14% low and 20% (32 cases); index 7% high and 11% (18 cases); dielectric constant κ 4% high and 24% (8 cases, and 2 with no value); Tauc gap 22% low and 29% (27 cases). Over amorphous materials of all sorts, they were 1% high and 2% for 50 bond lengths, and 1% high and 13% for 53 coordination numbers. Between like materials the Tauc gap did no better than predicting no change. There were too few cases to judge dielectric constant κ. No formation energy or thermal conductivity was compared.", "properties": {"density": {"bar": "met", "least_change_taken_as_resolved": "10%"}, "Young's modulus": {"bar": "missed, with an error in a change of 20%, against a bar of 13% and 44% for predicting no change", "least_change_taken_as_resolved": "22%"}, "refractive index": {"bar": "missed, with an error in a change of 11%, against a bar of 3.5% and 22% for predicting no change", "least_change_taken_as_resolved": "13%"}, "mean bond length": {"bar": "missed, with an error in a change of 2.7% among films, against a bar of 2% and 22% for predicting no change", "least_change_taken_as_resolved": "4%"}, "mean coordination number": {"bar": "missed, with an error in a change of 13% (15% among films), against a bar of 10% and 69% for predicting no change", "least_change_taken_as_resolved": "17%"}}, "failed": {"Tauc gap, between like materials": "an error in a change of 29%, against a bar of 9% and 24% for predicting no change"}}, "atoms_in_the_cell": {"Ge": 50, "Se": 27, "Te": 23}, "density_g_per_cm3": 5.105, "youngs_modulus_gpa": 34.852, "mean_coordination": 3.04, "mean_bond_length_angstrom": 2.536, "formation_energy_ev_per_atom": -0.032, "static_dielectric_constant": 20.711, "refractive_index": 4.088, "tauc_gap_ev": 0.564, "bulk_modulus_gpa": 25.507, "shear_modulus_gpa": 13.697, "electronic_dielectric_constant": 13.227, "hse06_gap_between_levels_at_gamma_ev": 0.905, "failures": [], "structure_from_the_learned_potential": {"cubic_cell_side_angstrom": 14.126, "positions_angstrom": {"Ge": [[0.532, 8.592, 13.353], [0.972, 11.046, 5.081], [0.895, 7.89, 7.798], [11.924, 3.296, 0.702], [6.123, 12.092, 8.83], [8.216, 9.135, 2.963], [0.892, 13.404, 13.702], [7.569, 4.94, 11.054], [1.272, 3.195, 13.282], [2.099, 3.221, 6.308], [8.898, 8.085, 12.573], [3.414, 3.934, 10.335], [6.938, 8.056, 7.155], [8.27, 0.929, 1.344], [2.122, 9.925, 0.745], [6.722, 2.317, 14.117], [12.327, 5.595, 6.78], [6.788, 8.724, 11.13], [6.857, 11.126, 3.847], [10.774, 0.709, 6.688], [9.354, 10.319, 8.723], [4.07, 5.971, 8.786], [5.761, 5.781, 1.768], [5.667, 1.219, 12.011], [3.942, 11.186, 11.519], [11.092, 2.953, 7.85], [11.725, 5.797, 0.249], [4.771, 5.852, 5.007], [11.604, 7.691, 3.922], [3.377, 2.654, 2.946], [12.177, 9.285, 12.415], [12.528, 2.323, 11.086], [7.171, 6.878, 14.079], [10.472, 1.892, 2.166], [4.915, 3.526, 1.177], [12.059, 9.241, 1.985], [9.169, 13.176, 11.75], [8.778, 1.171, 5.3], [0.55, 0.463, 1.723], [4.153, 9.147, 1.944], [2.638, 13.973, 8.594], [1.999, 8.751, 9.863], [11.636, 12.775, 11.118], [9.906, 10.743, 5.919], [2.389, 13.15, 5.084], [7.676, 14.126, 8.578], [2.866, 11.951, 13.701], [12.767, 13.786, 5.463], [0.161, 2.836, 1.312], [2.74, 0.214, 2.899]], "Se": [[0.795, 0.648, 5.966], [13.056, 5.895, 4.569], [9.959, 13.342, 8.343], [1.747, 8.917, 5.808], [8.005, 0.976, 10.916], [10.055, 9.873, 13.618], [10.494, 3.05, 10.132], [1.841, 7.29, 11.727], [7.933, 11.389, 10.621], [2.158, 5.888, 7.235], [13.008, 11.492, 6.133], [10.054, 5.012, 7.12], [1.376, 3.962, 3.025], [4.094, 13.154, 6.714], [13.382, 3.631, 7.593], [6.925, 5.827, 3.796], [3.368, 2.335, 8.262], [4.412, 3.221, 5.019], [5.826, 6.514, 12.024], [11.821, 1.512, 13.218], [5.822, 3.172, 10.438], [3.646, 6.841, 2.169], [7.519, 11.374, 6.13], [12.712, 7.51, 8.152], [7.432, 1.908, 7.144], [8.373, 7.967, 9.229], [4.565, 13.353, 10.338]], "Te": [[7.116, 14.098, 3.535], [10.198, 10.998, 3.019], [12.738, 12.087, 13.434], [11.016, 6.567, 11.919], [8.46, 4.184, 13.565], [13.254, 0.197, 9.729], [1.439, 11.162, 10.455], [11.844, 10.43, 9.867], [0.305, 10.827, 2.49], [14.12, 6.633, 0.933], [4.437, 13.373, 1.177], [6.256, 5.4, 7.37], [4.389, 10.346, 4.253], [4.478, 8.599, 8.942], [14.065, 4.392, 11.365], [2.008, 1.018, 12.113], [6.313, 9.554, 0.508], [8.652, 12.791, 0.137], [3.438, 4.577, 13.414], [9.977, 6.627, 2.047], [9.771, 3.3, 4.168], [12.271, 13.925, 2.762], [9.465, 8.074, 5.566]]}}, "structure_relaxed_by_dft": {"cubic_cell_side_angstrom": 14.143, "positions_angstrom": {"Ge": [[0.47, 8.687, 13.576], [1.165, 10.985, 5.372], [0.958, 7.797, 7.804], [11.971, 3.406, 0.672], [6.049, 12.164, 8.765], [8.097, 9.305, 2.92], [0.831, 13.453, 13.626], [7.491, 5.002, 11.048], [1.26, 3.226, 13.231], [2.088, 2.874, 6.247], [9.07, 8.025, 12.633], [3.303, 3.558, 10.444], [6.336, 8.135, 7.363], [8.352, 1.036, 1.236], [2.153, 9.958, 0.889], [6.77, 2.443, 14.11], [12.382, 5.563, 6.773], [6.916, 8.696, 11.342], [6.981, 11.439, 3.784], [10.836, 0.465, 6.63], [8.978, 10.367, 8.655], [3.867, 5.703, 9.05], [5.863, 5.782, 1.932], [5.841, 1.09, 12.182], [3.828, 11.168, 11.524], [11.003, 2.874, 7.677], [11.782, 5.897, 0.387], [4.589, 5.53, 5.112], [11.745, 7.855, 3.927], [3.376, 2.551, 2.875], [12.418, 9.507, 12.209], [12.448, 2.452, 10.994], [7.418, 6.786, 0.126], [10.543, 1.955, 2.079], [4.91, 3.586, 1.152], [12.353, 9.274, 1.94], [9.151, 13.231, 11.641], [8.808, 1.124, 5.302], [0.401, 0.47, 1.625], [4.291, 9.293, 2.044], [2.58, 13.941, 8.417], [1.804, 8.713, 9.93], [11.545, 12.788, 10.919], [10.294, 11.249, 5.238], [2.36, 13.231, 5.075], [7.53, 0.124, 8.588], [2.775, 11.948, 13.705], [12.502, 12.877, 5.51], [0.174, 2.867, 1.257], [2.598, 0.157, 2.798]], "Se": [[0.763, 0.644, 5.92], [13.226, 6.105, 4.63], [9.755, 13.376, 8.357], [2.108, 8.857, 5.939], [8.079, 1.086, 10.885], [10.269, 9.893, 13.469], [10.541, 3.396, 9.973], [1.728, 7.357, 11.888], [7.755, 11.46, 10.657], [2.003, 5.671, 7.504], [13.547, 11.1, 6.939], [10.065, 5.052, 6.961], [1.413, 3.931, 3.004], [4.195, 13.221, 6.582], [13.325, 3.459, 7.362], [6.849, 5.707, 4.078], [3.501, 2.19, 8.252], [4.431, 2.876, 4.984], [5.9, 6.549, 12.304], [11.807, 1.656, 13.139], [5.769, 3.122, 10.678], [3.779, 6.968, 2.127], [7.952, 11.679, 5.952], [12.816, 7.363, 8.294], [7.38, 1.968, 7.059], [8.12, 7.943, 9.203], [4.432, 13.293, 10.264]], "Te": [[7.075, 0.159, 3.403], [10.206, 11.013, 2.569], [12.641, 12.191, 13.3], [11.156, 6.533, 12.027], [8.599, 4.183, 13.431], [13.124, 0.313, 9.615], [1.324, 11.132, 10.474], [11.555, 10.487, 9.618], [0.343, 10.884, 2.742], [0.041, 6.662, 1.114], [4.351, 13.397, 1.089], [6.045, 5.379, 7.484], [4.591, 10.524, 4.348], [4.411, 8.306, 9.489], [14.109, 4.432, 11.272], [2.041, 1.04, 12.061], [6.52, 9.552, 0.627], [8.4, 12.896, 14.096], [3.336, 4.744, 13.496], [10.025, 6.549, 2.23], [9.755, 3.27, 4.131], [12.165, 14.08, 2.638], [10.132, 8.637, 5.828]]}}, "run_times": ["melt and quench on a learned NEP in LAMMPS, and an anneal on PET-MAD-S 1.6, 6 runs (100 atoms): 1,114 to 1,463 s each on 4 vCPUs (AMD EPYC).", "r²SCAN+rVV10 relaxation in VASP, 6 runs (100 atoms): 519 to 1,525 s each on 16 vCPUs (AMD EPYC, Intel Xeon).", "r²SCAN response to a field in VASP, 3 runs (100 atoms): 2,840 to 2,888 s each on 16 vCPUs (AMD EPYC).", "r²SCAN+rVV10 force constants in VASP, 3 runs (100 atoms): 472 to 791 s each on 16 vCPUs (AMD EPYC).", "r²SCAN+rVV10 elastic constants in VASP, 6 runs (100 atoms): 747 to 1,209 s each on 16 vCPUs (AMD EPYC, Intel Xeon).", "HSE06 levels in VASP, 4 runs (100 atoms): 190 to 231 s each on 16 vCPUs (AMD EPYC).", "r²SCAN optical spectrum in VASP, 4 runs (100 atoms): 424 to 553 s each on 16 vCPUs (AMD EPYC, Intel Xeon).", "r²SCAN response to a field in VASP, with no result: 4,460 s on 16 vCPUs (AMD EPYC)."]}